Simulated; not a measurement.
{"formula": "BeCdSn2As4", "space_group": "I-42m", "property": "surface energy and band edges", "of": {"face": "(1 0 1)", "terminations": ["Sn, with As at 0.72 Å beneath it as cut", "As, with Cd at 0.86 Å beneath it as cut"]}, "method": {"name": "r²SCAN+rVV10 on a slab", "program": "dft"}, "notes": ["The cut breaks 5.3 Sn–As (2.62 Å), 2.6 Be–As (2.26 Å) and 2.6 Cd–As (2.62 Å) bonds per nm², for the two new faces together.", "The slab's two sides differ, so its energy and stress are their means, and any pair of numbers is in the order of the terminations.", "The slab is bare and stoichiometric. A learned potential (PET-OMat) chose its cut.", "The values leave out spin–orbit coupling.", "The remaining notes are on the crystal's structure and ground state.", "With spin–orbit coupling a gap in r²SCAN+rVV10 is usually too narrow, so it needn't be nearer the real one than the gap without."], "caution": "Some of these results are doubtful; see the notes after them.", "structure": {"cell": {"a": 5.879, "c": 11.437}, "sites": [["Be", "2a", 0, 0, 0], ["Cd", "2b", 0, 0, 0.5], ["Sn", "4d", 0, 0.5, 0.25], ["As", "8i", 0.2242, 0.2242, 0.1113]], "relaxed_in": "r²SCAN+rVV10", "starting_structure": "a calculated one from the Alexandria database", "slab": {"atoms": 32, "thickness_A": 20.9, "surface_cell": {"a": 5.88, "b": 7.07, "gamma": 114.6}}}, "values": {"mean_surface_energy_J_per_m2": null, "ionisation_energy_eV": null, "electron_affinity_eV": null}, "ground_state": {"method": "r²SCAN+rVV10", "program": "dft", "energy_above_hull_meV_per_atom": 10, "magnetic_order": "none"}, "notes_on_the_results": {"notes": ["As cut, the slab has an electric field inside, from a polar cut or from charge that passes between its sides, and it wasn't relaxed. Another termination of this face needn't have one. Such a field tilts a slab's levels, and makes its energy depend on its thickness. So its figures are unreliable, and none is given as a value.", "The remaining notes are on the crystal's structure and ground state.", "In r²SCAN+rVV10, a gap as narrow as this crystal's is often half the real one, or less."], "on_the_method": {"known_error": "None applies, since it gives no value."}}, "run_times": {"this_property": ["The learned potential PET-OMat, first guess at the structure, which DFT may not use (8 atoms): 9 s on 4 vCPUs (Intel Xeon).", "The learned potential PET-OMat, screening and relaxations of candidate slabs, 4 runs (at most 128 atoms): from 47 s (1 face) to 5.8 min (13 faces) on 16 vCPUs, summing to 8.8 min.", "r²SCAN+rVV10 single point, 36 runs: from 15 s (48 atoms, 4 k-points, cell with vacuum) to 7.8 min (128 atoms, 21 k-points, cell with vacuum) on 16 vCPUs (AMD EPYC), summing to 63 min.", "r²SCAN+rVV10 single point, 5 runs: from 18 s (8 atoms, 144 k-points) to 59 s (16 atoms, 120 k-points) on 4 vCPUs (AMD EPYC), summing to 3.0 min.", "r²SCAN+rVV10 single point, 3 runs: from 24 s (8 atoms, 150 k-points) to 59 s (8 atoms, 1,372 k-points) on 4 vCPUs, summing to 1.8 min.", "r²SCAN+rVV10 relaxation in a fixed cell, 11 runs (cell with vacuum): from 28 s (24 atoms, 16 k-points, 6 steps) to 6.2 min (80 atoms, 18 k-points, 7 steps) on 16 vCPUs (AMD EPYC), summing to 27 min.", "r²SCAN+rVV10 single point with band energies (64 atoms, 16 k-points, bands at 16 k-points, cell with vacuum): 2.3 min on 16 vCPUs (AMD EPYC).", "r²SCAN+rVV10 single point with band energies, 2 runs (8 atoms, bands at 1 k-point): 7 s (75 k-points) and 9 s (5×5×5 k-mesh) on 4 vCPUs (AMD EPYC).", "HSE06 single point with band energies (8 atoms, 75 k-points, bands at 1 k-point): 32 s on 16 vCPUs (AMD EPYC).", "HSE06 single point, 4 runs (cell with vacuum): from 57 s (24 atoms, 9 k-points) to 5.3 min (48 atoms, 6 k-points) on 16 vCPUs (AMD EPYC), summing to 13 min.", "Together these used 31 vCPU-hours.", "These runs were for 8 cuts of its faces together."]}}